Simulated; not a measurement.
{"formula": "RbGeVSe3", "space_group": "P2_1/m", "property": "magnetocrystalline anisotropy and orbital moments", "method": {"name": "r²SCAN with spin–orbit coupling, in the projected form, by second variation", "program": "dft", "known_error": "Our tests hardly cover such a crystal, and so don't give its error. r²SCAN has no unique form for spins that can tilt. On 60 random magnets with small cells, in the DFT code but with older PAW data and coarser k-meshes, the spin–orbit part in its multicollinear form, which we trust less, differed from the projected form's by a median of 21%, and had the other sign for 6. In the projected form, second variation came within 10% of self-consistent runs for 56 of the 58 of those that had both."}, "notes": ["These values belong to the calculated collinear order, which may well not be the real one, and another order would have others.", "The anisotropy is for 0 K, and includes the dipolar energy. We haven't tested the orbital moments against measurements.", "An element's sites are numbered as they come in the structure.", "The remaining notes are on the crystal's structure and ground state.", "r²SCAN+rVV10 can choose the wrong magnetic order, or give one to a crystal that really has none."], "caution": "Some of these results are doubtful; see the notes after them.", "values": {"anisotropy_constant_MJ_per_m3": 0.027, "anisotropy_energy_meV_per_magnetic_atom": 0.027, "easy_axis": "c", "hard_axis": "[1 0 0.32]", "direction_is_clear_of_the_known_error": false, "spin_magnetisation_T": 0.15, "orbital_moments_μB": {"spins along c": {"V": -0.016, "Se1": 0.005, "Se2": 0.002, "Se3": 0.001}, "spins along b": {"V": -0.017, "Se1": 0.01, "Se2": 0.001, "Se3": 0.002}}}, "structure": {"cell": {"a": 8.551, "b": 3.8, "c": 10.493, "beta": 113.11}, "sites": [["Rb", "2e", 0.058, 0.25, 0.2695], ["Ge", "2e", 0.428, 0.25, 0.558], ["V", "2e", 0.5248, 0.25, 0.1324], ["Se", "2e", 0.2947, 0.25, 0.9031], ["Se", "2e", 0.6371, 0.25, 0.7933], ["Se", "2e", 0.749, 0.25, 0.4016]], "relaxed_in": "r²SCAN+rVV10", "starting_structure": "a calculated one from the Open Quantum Materials Database"}, "ground_state": {"method": "r²SCAN+rVV10", "program": "dft", "energy_above_hull_meV_per_atom": 31, "magnetic_order": "ferromagnetic", "kind_of_order_is_decided_in_this_method": false}, "notes_on_the_results": {"notes": ["These values may be far off, even in sign, since it is an insulator whose V has 1 of one spin's d orbitals, and none of the other's, over 80% full.", "Spin–orbit coupling is added to the collinear state by second variation. In r²SCAN the spin moments within atomic spheres are V 1.86, Se1 −0.12, Se2 −0.04 μB. Without spin–orbit coupling, and on a rough k-mesh, the gap is about 0.3 eV.", "The easiest direction comes out as c. Spins along b cost 0.0266 meV per magnetic atom more, and along [1 0 0.32], the hardest, 0.2704. The barrier between the first two is K = 0.0272 MJ/m³, to within about 0.0002 from the k-points and their smearing. K is less than semilocal functionals usually miss by in an insulator, so which direction is easier isn't settled.", "In meV per magnetic atom, the energy along b less that along c is made of +0.0337 from spin–orbit coupling in second variation and −0.0072 from the dipolar fields between the atoms (without a sample's shape). Half the change in each element's spin–orbit energy is Rb −0.0001, Ge +0.0029, V +0.0282, Se +0.0010. That splits what two elements cause together equally between them, and would add up to the first part if second order were exact.", "Orbital moments are means over a site's atoms, projected on orthogonalised (Löwdin) atomic orbitals, in second variation, and positive where parallel to the atom's spin.", "The anisotropy field 2|K|/M would be 0.46 T and the hardness 1.24, but no field, magnetic hardness or energy product is given as a value, since K's sign isn't settled.", "The dipolar part is summed over the spin density of the run without spin–orbit coupling. It leaves out each atom's field on itself, taking an atom to be all the points that lie nearest to it. With touching spheres as the atoms, it would be −0.0065 meV per magnetic atom, in place of −0.0072.", "In its projected form, r²SCAN sees the spin density only along the direction that is being tested, so a tilt of the spins away from that direction has no exchange field.", "The finest k-mesh has 384 points, with a smearing of 0.05 eV. The directions are compared by their free energies at that smearing. The PAW data and the cutoff, of 495 eV, are the defaults of the DFT code.", "The remaining notes are on the crystal's structure and ground state.", "The magnetic order is undecided, since the lowest states are too close to rank with confidence.", "Calculated moments can open a gap as narrow as this crystal's in one that is really a metal, as r²SCAN's do in TaSe₂, though a real gap may also be wider."]}, "run_times": {"this_property": ["r²SCAN single point (12 atoms, 48 k-points, spin-polarised): 14 s on 4 vCPUs (Intel Xeon).", "NumPy and SciPy, dipolar sum over the spin density: 7 s on 4 vCPUs (Intel Xeon).", "r²SCAN single point with force-theorem magnetic anisotropy, continued from the converged state, 2 runs (12 atoms, 48 k-points, spin-polarised): 48 s and 2.4 min (384-point k-mesh for the non-self-consistent bands) on 4 vCPUs (Intel Xeon).", "Together these used 14 vCPU-minutes."]}}